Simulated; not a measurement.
{"formula": "Zr4Rh3Ge", "space_group": "Pm", "property": "optical response and colour of a metal", "method": {"name": "r²SCAN", "program": "dft", "known_error": "In our tests on 21 metals, its reflectance near 633 nm missed the measured one by 4 percentage points in the median, but by 19 to 28 in copper, TiN and AuAl₂, and in an earlier test by 38 in VN."}, "notes": ["The spectrum is that of independent particles, without local fields or spin–orbit coupling. The free electrons' damping isn't calculated, but taken as 0.1 eV. The transitions between bands are smeared by 0.1 eV, and their lifetimes, which would smooth peaks and dips, are left out.", "A reflectance is a flat surface's at normal incidence, and the colour is that of its mirror reflection in daylight. They and ε are means over polarisations. The film is free-standing and has that mean ε, and the sunlight is AM1.5G. The sphere is far smaller than the wavelength, and a value for a range is a mean over photon energy.", "The lowest plasmon is taken as the first energy at which ε₁ rises through zero with an ε₂ under 2, or under 5 if that zero is sharp. The strongest peak of energy loss can lie far higher. Over 8 eV ε₁ often grazes zero, so the plasmon can be many eV wide, and another zero could have counted. Its energy hasn't been tested against measurement."], "structure": {"cell": {"a": 5.47, "b": 4.166, "c": 6.508, "beta": 89.97}, "sites": [["Zr", "1a", 0, 0, 0], ["Zr", "1a", 0.2352, 0, 0.5228], ["Zr", "1b", 0.4972, 0.5, 0.1579], ["Zr", "1b", 0.7124, 0.5, 0.6618], ["Rh", "1a", 0.5317, 0, 0.8895], ["Rh", "1a", 0.7129, 0, 0.3738], ["Rh", "1b", 0.1969, 0.5, 0.7861], ["Ge", "1b", 0.0117, 0.5, 0.295]], "relaxed_in": "r²SCAN", "starting_structure": "a calculated one from the Open Quantum Materials Database"}, "values": {"unscreened_plasma_energy_of_free_electrons_eV": 2.04, "least_unscreened_plasma_energy_over_polarisations_eV": 1.83, "polarisation_of_plasmon_and_onset": "in the direction in which the crystal conducts best", "lowest_plasmon_eV": 15.25, "interband_onset_eV": null, "reflectance_percent": {"450 nm": 51, "550 nm": 54, "633 nm": 56, "650 nm": 56}, "permittivity_at_633_nm": {"ε1": 2.2, "ε2": 24}, "interband_ε2": {"0.5 eV": 73, "0.75 eV": 53, "1 eV": 43, "1.25 eV": 36, "1.5 eV": 32, "2 eV": 24, "3 eV": 17, "5 eV": 11}, "colour_CIELAB": {"L*": 79, "a*": 1, "b*": 3, "C*": 3}, "sunlight_absorbed_by_an_opaque_piece_percent": 42, "daylight_through_a_10_nm_film_percent": 20, "width_of_hyperbolic_range_eV": 0.0, "absorption_of_a_small_sphere_in_water_um2_per_um3": {"400 to 700 nm": 12, "700 to 1350 nm": 3.9}, "mean_interband_ε2_from_800_to_2500_nm": 44}, "ground_state": {"method": "r²SCAN", "program": "dft", "energy_above_hull_meV_per_atom": 68, "magnetic_order": "none"}, "notes_on_the_results": {"notes": ["The free electrons' plasma energy is 2.04 eV (2.3 along a, 1.9 along c and 1.8 along b). The plasmon is given for light polarised in the direction in which the crystal conducts best. That polarisation's ε₁ first rises through zero at 0.17 eV, but with an ε₂ of 170 that is too damped to count as a plasmon. The lowest zero that is sharp, or has little loss, is the plasmon at 15.25 eV.", "For light polarised in the direction in which the crystal conducts best, the ε₂ of the transitions between bands is already over 1 at 0.3 eV, the lowest energy that is looked at, so no onset is given. A clear window, in which it stays under 1 just above the plasmon, is looked for only where the plasmon lies under 5 eV.", "At 633 nm, by axis, ε is −3.8 + 24i at 23° from c, 4.4 + 24i along b and 6.0 + 25i at 23° from a. Depending on the polarisation, the reflectance runs from 54 to 59%, a contrast of 5 points.", "The absorption of a small sphere of it in water has no strong, clear peak between 0.5 and 5 eV, but rises to 49 μm² per μm³ by 5 eV. The sphere's plasmon needs ε₁ near −3.5 and a small ε₂.", "From 1.23 eV to 2.84 eV, ε₁ is negative for one polarisation and positive for another, and that is the widest of several such stretches. But to count as hyperbolic it has to be larger in size than ε₂ in both, and no such range is 0.05 eV wide. Within that stretch it comes nearest at 1.80 eV, where ε is −5.2 + 27i at 34° from c and 8.0 + 26i at 34° from a."]}, "run_times": {"this_property": ["r²SCAN single point with independent-particle optics (8 atoms, 400 k-points, 200-point k-mesh for the optics, 136 bands, k·p interpolation between the k-points): 2.1 min on 4 vCPUs (Intel Xeon)."]}}